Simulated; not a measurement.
{"step": "CH3NH2* → CH3NH* + H*", "face": "θ-CuAl₂(001)", "about": "Part of a network of reactions for the thermal atomic layer deposition of CuAl2 on itself. The slab was cut from the crystal at rev-vdW-DF2's lattice (a = 6.044, c = 4.870 Å), and is 7.1 Å thick, with its lowest 55% of atoms held and Al outermost. In rev-vdW-DF2 it had the lowest surface energy of 29 endings of 9 low-index faces that aren't polar, each in its smallest cell, at chemical potentials midway between those of the film's equilibria with its two neighbouring solids. In rev-vdW-DF2's tests of this slab with Cl, CO and an adatom, a finer k-mesh than the energies' moved an energy of adsorption by up to 0.07 eV (5.8%), a wider cell (where the site was the same) by 0.02 eV (1.8%), and more held layers by 0.10 eV (8.0%), where the percentages are of those energies' mean size. The film is taken to be this form of the crystal, though it may grow in another, or be amorphous.", "method": "Plane-wave PAW DFT in our DFT code. rev-vdW-DF2 made the structures and vibrations, from starts that learned potentials proposed, and r²SCAN+rVV10, optB88-vdW and RPBE are single points on those structures. optB88-vdW is close kin to rev-vdW-DF2, so their agreement shows little, and RPBE has no dispersion, so it binds large fragments too weakly. A star marks what is adsorbed. Each fragment is alone in its cell on a clean face, where a film that grows is crowded and rough. Energies are electronic, with no zero-point energy unless they say so. The slab is Al64Cu24, with its lowest 48 atoms held, in a cell of 1.46 nm² by 25 Å, with a dipole correction. Its k-mesh is 3×3 for structures and 3×3 for energies, which are extrapolated from a Gaussian smearing of 0.2 eV. Each energy had a search for lower electronic states. rev-vdW-DF2's also tested for a magnet, and the other methods have spin only where it found one. Wavenumbers are with the slab held still, so by the reduced mass the stretch of a bond to one of its atoms is too low, by up to about half where that atom is much the lighter. Reactants and products are each at their lowest found, and apart, from runs that aren't among those timed here. Free molecules and solids were relaxed in rev-vdW-DF2 too, in cells and meshes of their own, and each method has one cutoff for them and the slab. Atoms count as bonded within 1.22 times the sum of their covalent radii plus 0.1 Å, and hollows of different stacking aren't told apart.", "search": "The learned potential PET-MAD began 18 scans and 40 guesses with the bonds half made, and refined the lowest, which it also tried at 24 other places. Another learned potential climbed from 32 copies of the lowest tops. DFT tried 3 of the lowest paths, and a lower one may exist. Moves between sites and conformers are taken to be faster than the step. One calculator jumped between all these structures, which is the likely cause of any warning on its trajectory's energy.", "known_errors": ["Against 15 barriers of small molecules on Ru, Rh, Ir and NiAl, derived from measurements (three are those of functionals that match molecular beams, one of them RPBE), the mean absolute error was 0.41 eV (46% of the mean size) in rev-vdW-DF2, 0.50 (55%) in r²SCAN+rVV10, 0.35 (39%) in optB88-vdW and 0.16 (18%) in RPBE. On average rev-vdW-DF2 put the 7 from the gas 0.56 eV (77%) too low, the 5 splittings on the surface 0.29 eV (31%) too low and the 3 recombinations 0.28 eV (22%) too high. In rev-vdW-DF2, 29 differences between them of over 0.2 eV (0.87 on average) were 58% off, and 86% had the right sign. So rev-vdW-DF2 missed our pass mark (0.2 eV and 25%, with differences under 50% off and 85% right in sign). RPBE met it. Trends between faces are barely tested. No measured case had a halogen, a precursor or a large ligand, or was on Mo or a silicide.", "A random 162 steps were searched again on PET-MAD alone, about three times as hard and from another seed. In rev-vdW-DF2 its top was over 0.1 eV lower (about 14% of a typical barrier) in 24, and that much higher in 11. Only 10 of the lower ones were converged saddles that lead to the products, and those were at most 0.5 eV lower.", "As a test of the program alone, VASP made r²SCAN+rVV10 single points on the same structures for 1099 steps of smaller fragments without spin. Its barriers differed from our DFT code's by a mean 0.004 eV (0.6% of their mean size), and by at most 0.03."], "outcome": "The top is a saddle that was converged on DFT's forces, with a negative curvature along its mode. DFT relaxations from its two sides gave the structures before and after it. Those could stop at 0.05 eV/Å, so either may be a shelf and no true minimum.", "top_above_the_reactants_eV": {"rev-vdW-DF2": 0.9, "r²SCAN+rVV10": 0.96, "optB88-vdW": 0.89, "RPBE": 1.0, "range": "0.11 eV, 12% of their mean size (0.07 eV without RPBE)"}, "top_above_the_free_molecule_eV": {"rev-vdW-DF2": -0.22, "r²SCAN+rVV10": -0.27, "optB88-vdW": -0.25, "RPBE": 0.36, "range": "0.63 eV, 229% of their mean size (0.05 eV without RPBE)", "signs": "differ, but only by RPBE's"}, "reaction_energy_eV": {"rev-vdW-DF2": -0.27, "r²SCAN+rVV10": -0.36, "optB88-vdW": -0.36, "RPBE": -0.15, "range": "0.21 eV, 74% of their mean size (0.09 eV without RPBE)", "signs": "agree"}, "rates": {"about": "By transition-state theory, at kT/h over the highest in free energy of the top and the two sides, with no tunnelling, diffusion or count of equivalent paths. Where two fragments meet, a constant is per site, and is to be multiplied by both coverages. The adsorbate's atoms vibrate harmonically on a rigid slab, with imaginary modes and those under 50 cm⁻¹ raised to that, which understates the entropy of what is loosely bound.", "°C": [200, 300, 400], "forward": {"rev-vdW-DF2_zero_point_change_to_the_top_eV": -0.24, "rev-vdW-DF2_prefactor_over_the_top_at_300_°C_per_s": "8.0e+12", "log10_rate_constant_per_s": {"rev-vdW-DF2": [5.8, 7.1, 8.0], "r²SCAN+rVV10": [5.2, 6.6, 7.6], "optB88-vdW": [6.0, 7.3, 8.2], "RPBE": [4.8, 6.3, 7.4], "range": [1.2, 1.0, 0.8], "range_without_RPBE": [0.8, 0.7, 0.6]}}, "backward": {"rev-vdW-DF2_zero_point_change_to_the_top_eV": -0.07, "rev-vdW-DF2_prefactor_over_the_top_at_300_°C_per_s": "2.6e+13", "log10_rate_constant_per_s": {"rev-vdW-DF2": [1.6, 3.7, 5.2], "r²SCAN+rVV10": [-0.1, 2.3, 4.0], "optB88-vdW": [0.8, 3.0, 4.6], "RPBE": [1.9, 4.0, 5.4], "range": [2.0, 1.7, 1.4], "range_without_RPBE": [1.7, 1.4, 1.2]}}, "from_the_gas": {"about": "Of an ideal gas that is trapped at every collision, and then either leaves or takes this step, on 15 sites a nm².", "collisions_per_site_and_s_at_10_Pa": [14000.0, 13000.0, 12000.0], "log10_chance_per_collision": {"rev-vdW-DF2": [-0.2, -0.4, -0.7], "r²SCAN+rVV10": [-0.1, -0.2, -0.4], "optB88-vdW": [-0.1, -0.3, -0.5], "RPBE": [-5.9, -5.4, -4.9], "range": [5.8, 5.2, 4.5], "range_without_RPBE": [0.1, 0.2, 0.3]}}}, "in_rev-vdW-DF2": {"apart": {"CH3NH2*": "N to 1 Al", "CH3NH*": "N to 2 Al", "H*": "H to 1 Al"}, "along_the_path": {"before": {"eV_against_the_top_on_the_structures_mesh": -0.92, "parting_N5–H7_Å": 1.03, "bonded": "N to 1 Al"}, "top": {"eV_against_the_top_on_the_structures_mesh": 0.0, "parting_N5–H7_Å": 1.58, "bonded": "N to 1 Al; H to 2 Al"}, "after": {"eV_against_the_top_on_the_structures_mesh": -0.93, "parting_N5–H7_Å": 2.41, "bonded": "N to 2 Al; H to 2 Al"}}, "at_the_top": {"bonds_to_the_slab_Å": {"N5–Al(s)": [1.91], "H7–Al(s)": [1.96, 2.0]}, "own_bonds_Å": {"C1–H2": 1.1, "C1–H3": 1.1, "C1–H4": 1.11, "C1–N5": 1.46, "N5–H6": 1.02}, "bader_charge_e": -1.18, "bader_charges_e": {"C1": 0.33, "H2": -0.0, "H3": 0.01, "H4": -0.01, "N5": -1.29, "H6": 0.34, "H7": -0.55}, "work_function_eV": {"clean": 4.06, "with_it": 3.79}, "largest_move_of_a_slab_atom_Å": 0.29, "wavenumbers_cm-1": "1128i 56 89 109 227 258 441 558 838 966 1029 1040 1096 1295 1402 1424 1448 2873 2922 2991 3396", "structure_Å": "C1 0.00 0.00 2.92; H2 1.00 -0.43 3.13; H3 -0.53 0.12 3.88; H4 0.17 1.01 2.50; N5 -0.77 -0.80 1.97; H6 -1.39 -1.46 2.44; H7 -1.74 0.20 1.23; Al(s) -0.10 -1.39 0.28; Al(s) -3.14 -0.23 -0.07; Al(s) -1.24 1.67 -0.04"}}, "notes": ["No barrier was sought between the gas and its adsorbed state."], "run_times": ["a search for a fragment's poses with the learned potential PET-MAD (95 atoms): 267 s on 16 vCPUs (AMD EPYC).", "a search for a step's saddles with the learned potential PET-MAD (95 atoms): 613 s on 16 vCPUs (AMD EPYC).", "rev-vdW-DF2 search for a saddle and its ends in our DFT code, with the learned potential PET-MAD choosing the steps (95 atoms): 1,894 s on 16 vCPUs (AMD EPYC).", "rev-vdW-DF2 relaxation of a slab in our DFT code (88 atoms): 45 s on 16 vCPUs (AMD EPYC).", "rev-vdW-DF2 single point on a slab in our DFT code, with a search for lower electronic states, 3 runs (88 to 95 atoms): 29 to 403 s each on 16 vCPUs (AMD EPYC).", "r²SCAN+rVV10 single point on a slab in our DFT code, with a search for lower electronic states, 2 runs (88 to 95 atoms): 112 to 221 s each on 16 vCPUs (AMD EPYC).", "optB88-vdW single point on a slab in our DFT code, with a search for lower electronic states, 2 runs (88 to 95 atoms): 32 to 78 s each on 16 vCPUs (AMD EPYC).", "RPBE single point on a slab in our DFT code, with a search for lower electronic states, 2 runs (88 to 95 atoms): 34 to 66 s each on 16 vCPUs (AMD EPYC).", "searches for saddles and their ends with a learned potential, and not DFT (95 atoms): 17 s on one shared H100.", "rev-vdW-DF2 force constants of an adsorbate by finite differences in our DFT code, 2 runs (95 atoms): 610 to 842 s each on 16 vCPUs (AMD EPYC, Intel Xeon)."]}